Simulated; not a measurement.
{"formula": "LiSc2SnO", "space_group": "P4/mmm", "property": "plasma frequency and Fermi velocity", "method": {"name": "r²SCAN", "program": "The DFT code and BoltzTraP2 26.3.1", "known_error": "In our tests on 28 metals, its plasma frequencies missed the measured ones by 13% in the median and were mostly too high, most of all in the magnets Fe and FeSn, at 1.7 and 2.6 times the measured."}, "notes": ["BoltzTraP2 interpolated the bands from 576 irreducible k-points. The sums over the Fermi surface are at 300 K, without spin–orbit coupling. The plasma frequency is Drude's, unscreened. All electrons are taken to have one mean free path λ, which isn't calculated. Correlations that make electrons heavier are left out."], "structure": {"cell": {"a": 4.383, "c": 4.223}, "sites": [["Li", "1a", 0, 0, 0], ["Sc", "2e", 0, 0.5, 0.5], ["Sn", "1c", 0.5, 0.5, 0], ["O", "1b", 0, 0, 0.5]], "relaxed_in": "r²SCAN", "starting_structure": "a calculated one from the Alexandria database"}, "values": {"plasma_frequency_eV": 2.95, "rms_fermi_velocity_1e5_m_per_s": 3.93, "resistivity_times_mean_free_path_1e-16_ohm_m2": 22.8, "lowest_plasma_frequency_eV": 2.84, "highest_plasma_frequency_eV": 3.0, "resistivity_times_mean_free_path_along_best_axis_1e-16_ohm_m2": 21.2, "resistivity_times_mean_free_path_along_worst_axis_1e-16_ohm_m2": 27.1}, "ground_state": {"method": "r²SCAN", "program": "dft", "energy_above_hull_meV_per_atom": 9, "magnetic_order": "none"}, "notes_on_the_results": {"notes": ["The plasma frequency is 3.00 eV in the ab plane and 2.84 along c, with a root mean square of 2.95. On their own k-mesh, these sums have 0.35 states per eV and atom at the Fermi level.", "The resistivity times λ is 21.2 × 10⁻¹⁶ Ω m² in the ab plane and 27.1 along c, with a harmonic mean of 22.8."]}, "run_times": {"this_property": ["r²SCAN single point with band energies, 4 runs (5 atoms, 588 k-points): from 13 s (bands at 100 k-points) to 17 s (bands at 231 k-points) on 4 vCPUs (Intel Xeon), summing to 61 s.", "r²SCAN single point with band energies (5 atoms, 588 k-points, bands at 576 k-points): 8 s on 16 vCPUs (Intel Xeon).", "BoltzTraP2, band interpolation and Boltzmann transport, 3 runs (5 atoms, 5 bands): from 4 s (100 irreducible k-points) to 5 s (231 irreducible k-points) on 4 vCPUs (Intel Xeon), summing to 13 s.", "Together these used 7.1 vCPU-minutes."]}}